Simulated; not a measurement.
{"formula": "CrIr3", "space_group": "Pm-3m", "property": "electric field gradients and quadrupole couplings", "method": {"name": "r²SCAN", "program": "dft", "known_error": "These runs use the DFT code's usual PAW data, as the ground state did."}, "notes": ["The gradients are for atoms at rest. Vzz is the tensor's principal value of largest size. A coupling is the size of eQVzz/h, for the isotope's tabulated quadrupole moment Q (Stone, IAEA, INDC(NDS)-0833, 2021).", "Spin–orbit coupling is left out, which can move the gradients at and beside Ir. In our tests it moved some heavy elements' by next to nothing, and Bi's in Bi₂Se₃ by over half.", "The gradients are those of the magnetic state, whose order, uneven filling of the orbitals or slight distortion can give a site a gradient or an asymmetry that the structure's symmetry forbids. Where it makes a site's atoms differ, the largest is given. An NQR line leaves out the hyperfine field of that order, which would split it.", "The remaining notes are on the crystal's structure and ground state.", "r²SCAN can give a metal moments that are too large, or that the real one lacks, and can choose the wrong order."], "values": {"sites": {"Cr": {"Vzz_1e21_V_per_m2": 0.0}, "Ir": {"Vzz_1e21_V_per_m2": -4.28, "asymmetry": 0.0, "Vzz_axis": "along ⟨100⟩", "isotope": "191Ir", "quadrupole_coupling_size_MHz": 84.5, "highest_NQR_line_MHz": 42.2}}}, "structure": {"cell": {"a": 3.806}, "sites": [["Cr", "1a", 0, 0, 0], ["Ir", "3c", 0, 0.5, 0.5]], "relaxed_in": "r²SCAN", "starting_structure": "a calculated one from the Materials Project"}, "ground_state": {"method": "r²SCAN", "program": "dft", "energy_above_hull_meV_per_atom": 0, "magnetic_order": "ferromagnetic"}, "notes_on_the_results": {"notes": ["Among the atoms of Ir, Vzz lies along 3 different directions.", "By Löwdin's projections in the DFT code, Ir's d orbitals hold 7.87 electrons, and dxy + dx²−y² − (dxz + dyz)/2 − dz² is +0.06, with z along the axis of Vzz. These counts move charge from anions to cations, so they compare only between sites with like neighbours, and to about 0.03 electron. A positive imbalance makes Vzz more positive, but uneven p orbitals, which aren't counted, often outweigh it.", "The gradient at Ir is less sure than the known error says."]}, "run_times": {"this_property": ["r²SCAN single point with electric field gradients (4 atoms, 19,652 k-points, spin-polarised): 3.5 min on 4 vCPUs (Intel Xeon).", "r²SCAN single point with electric field gradients on a coarser k-mesh as a check, 3 runs (4 atoms, 6,750 k-points, spin-polarised): 31 s to 2.2 min each on 4 vCPUs (Intel Xeon), summing to 3.8 min.", "r²SCAN search for the lowest filling of the orbitals with electric field gradients on a coarser k-mesh as a check (4 atoms, 6,750 k-points, spin-polarised): 92 s on 4 vCPUs (Intel Xeon).", "r²SCAN single point (4 atoms, 4,000 k-points, spin-polarised): 45 s on 4 vCPUs (Intel Xeon).", "Together these used 38 vCPU-minutes."]}}